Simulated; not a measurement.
{"material": "amorphous Ba₀.₆Si₀.₄O₁.₂N₀.₁₃ on GaSb", "family": "amorphous insulators on silicon, germanium and other cubic channels", "design": {"channel": "GaSb", "host": "Ba", "guest": "Si", "share": 0.4, "nitrogen": 0.1}, "what": "one periodic stack of amorphous Ba₀.₆Si₀.₄O₁.₂N₀.₁₃ and GaSb(001), with two interfaces", "formula": "Ba39Ga48N10O88Sb40Si26", "method": "A stack is periodic, with two abrupt interfaces on GaSb(001), and has no native oxide, interlayer, hydrogen or fixed charge. Both of the channel's faces end in Ga. The insulator has just enough extra anions to take the electrons of the faces' cut bonds. The insulator was melted and quenched between the faces by the learned potential PET-MAD, with every mass set to 25 u, under restraints that keep the channel whole, its back bonds free of anions, the anions apart and the film unpolarised. Then r²SCAN relaxed it for up to about eight steps at one k-point, with the channel's inner planes held, and lined up the two sides by the potentials at their atoms. The insulator's edges are medians over 6 cells of the glass alone, which PET-MAD quenched and r²SCAN relaxed. They are from PBE0 with 1/ε∞ of exact exchange, in one snapshot of PET-MAD's zero-point and 300 K vibrations. The channel's edges are HSE06's at r²SCAN's lattice, with the valence edge raised as spin–orbit coupling raises r²SCAN's. The code is our DFT code, but for the channel's lattice and spin–orbit shift and the glass's ε∞, which are VASP's.", "check_against_measurements": {"summary": "This method failed its check, against internal photoemission from one group on 12 channels and photoemission from seven groups on silicon. Between channels, a change in the insulator's conduction edge over the channel's valence edge was 0.68 eV off (root mean square), where 0.5 was allowed and predicting no change gives 0.70. A change of insulator was 0.69 eV off for electrons, against 0.64, and 0.87 for holes, against 0.92. Without silica, both were about twice as far off as predicting no change. Against internal photoemission, the conduction edges of insulators other than silica lay 0.5 eV too low on silicon, on average, and 0.5 eV too high on germanium. Barriers for holes were 0.7 eV too high on average, and Al₂O₃'s and HfO₂'s on silicon 0.9 to 2.3 eV too high. Nine of the alloy channels weren't compared, SiGe among them. The channel's gap, which the barrier for electrons subtracts, is unchecked, as are the density, the permittivity and the bonds.", "properties": {}}, "caveats": ["The potential feels no long-range field, and it sets where the ions near the interface end up, and so the interface's dipole. Melting eight pairs again in r²SCAN moved their mean barriers by up to 0.7 eV, and the standard errors leave that out.", "A stack has a gap if r²SCAN gives it over 0.3 eV at its one k-point. The others are averaged in, and the mean is unsound if they are the majority.", "By our own rule, a cell is partly crystallised if its cations' strongest Bragg peak is over half a perfect crystal's. Glassy ones have 0.15 to 0.4 of it, and some lie between.", "The hybrid's gaps of these glasses can miss those of real films by about 2 eV either way. Silica's is 9.9 eV against a measured 8.9 (Afanas'ev and Stesmans, 2000)."], "this_stack": {"electron_barrier_ev": 2.21, "hole_barrier_ev": 2.453, "r2scan_gap_at_one_k_point_ev": 1.042}, "mean_of_all_stacks": {"electron_barrier_ev": 2.259, "hole_barrier_ev": 2.406, "percent_with_a_gap": 60.0}, "partly_crystallised": false, "strongest_bragg_peak_of_the_cations": 0.118, "mean_atom_of_the_channel_faces": {"bonds_to_insulator_anions": 1.938, "bonds_to_insulator_cations": 0.062, "bonds_along_the_face": 0.0, "share_with_under_four_bonds": 0.125}, "largest_force_left_ev_angstrom": 0.092, "quench_ps": 13.8, "structure_from_learned_potential": {"lattice_angstrom": [[12.272, 0.0, 0.0], [0.0, 12.272, 0.0], [0.0, 0.0, 38.086]], "sites_fractional": [["Ga", 0.0193, 0.0152, 0.4065], ["Ga", 0.2231, 0.2237, 0.4094], ["Ga", 0.0242, 0.5054, 0.3949], ["Ga", 0.2772, 0.7935, 0.4026], ["Ga", 0.4817, 0.9811, 0.3986], ["Ga", 0.7238, 0.2317, 0.393], ["Ga", 0.5259, 0.529, 0.4034], ["Ga", 0.7411, 0.7289, 0.4021], ["Sb", 0.1331, 0.3607, 0.3615], ["Sb", 0.3688, 0.129, 0.3647], ["Sb", 0.1236, 0.8804, 0.3625], ["Sb", 0.3698, 0.6274, 0.3646], ["Sb", 0.6164, 0.3822, 0.3611], ["Sb", 0.8776, 0.1188, 0.3635], ["Sb", 0.6318, 0.8734, 0.362], ["Sb", 0.8791, 0.6232, 0.3615], ["Ga", 0.9975, 0.2484, 0.3219], ["Ga", 0.2523, 0.0029, 0.3224], ["Ga", 0.0029, 0.7515, 0.322], ["Ga", 0.2509, 0.5002, 0.3227], ["Ga", 0.4946, 0.2462, 0.3224], ["Ga", 0.7495, 0.9991, 0.3218], ["Ga", 0.4995, 0.7497, 0.3233], ["Ga", 0.7508, 0.4999, 0.3215], ["Sb", 0.125, 0.125, 0.2819], ["Sb", 0.375, 0.375, 0.2819], ["Sb", 0.125, 0.625, 0.2819], ["Sb", 0.375, 0.875, 0.2819], ["Sb", 0.625, 0.125, 0.2819], ["Sb", 0.875, 0.375, 0.2819], ["Sb", 0.625, 0.625, 0.2819], ["Sb", 0.875, 0.875, 0.2819], ["Ga", 0.0, 0.0, 0.2417], ["Ga", 0.25, 0.25, 0.2417], ["Ga", 0.0, 0.5, 0.2417], ["Ga", 0.25, 0.75, 0.2417], ["Ga", 0.5, 0.0, 0.2417], ["Ga", 0.75, 0.25, 0.2417], ["Ga", 0.5, 0.5, 0.2417], ["Ga", 0.75, 0.75, 0.2417], ["Sb", 0.125, 0.375, 0.2014], ["Sb", 0.375, 0.125, 0.2014], ["Sb", 0.125, 0.875, 0.2014], ["Sb", 0.375, 0.625, 0.2014], ["Sb", 0.625, 0.375, 0.2014], ["Sb", 0.875, 0.125, 0.2014], ["Sb", 0.625, 0.875, 0.2014], ["Sb", 0.875, 0.625, 0.2014], ["Ga", 0.0, 0.25, 0.1611], ["Ga", 0.25, 0.0, 0.1611], ["Ga", 0.0, 0.75, 0.1611], ["Ga", 0.25, 0.5, 0.1611], ["Ga", 0.5, 0.25, 0.1611], ["Ga", 0.75, 0.0, 0.1611], ["Ga", 0.5, 0.75, 0.1611], ["Ga", 0.75, 0.5, 0.1611], ["Sb", 0.125, 0.125, 0.1208], ["Sb", 0.375, 0.375, 0.1208], ["Sb", 0.125, 0.625, 0.1208], ["Sb", 0.375, 0.875, 0.1208], ["Sb", 0.625, 0.125, 0.1208], ["Sb", 0.875, 0.375, 0.1208], ["Sb", 0.625, 0.625, 0.1208], ["Sb", 0.875, 0.875, 0.1208], ["Ga", 0.0049, 0.9934, 0.0807], ["Ga", 0.2555, 0.2505, 0.0774], ["Ga", 0.0011, 0.4968, 0.0778], ["Ga", 0.2427, 0.7522, 0.0779], ["Ga", 0.4997, 0.0021, 0.0804], ["Ga", 0.7481, 0.2542, 0.0802], ["Ga", 0.4856, 0.5139, 0.08], ["Ga", 0.7448, 0.7545, 0.0797], ["Sb", 0.1197, 0.3638, 0.0345], ["Sb", 0.3996, 0.1367, 0.0383], ["Sb", 0.1374, 0.8925, 0.0375], ["Sb", 0.3681, 0.6339, 0.0333], ["Sb", 0.6284, 0.4008, 0.0439], ["Sb", 0.8775, 0.1205, 0.0418], ["Sb", 0.6093, 0.8703, 0.0381], ["Sb", 0.8788, 0.6387, 0.0398], ["Ga", 0.0285, 0.1877, 0.9964], ["Ga", 0.2755, 0.0369, 0.9902], ["Ga", 0.9919, 0.7789, 0.0011], ["Ga", 0.2498, 0.4904, 0.994], ["Ga", 0.5692, 0.2647, 0.996], ["Ga", 0.7648, 0.979, 0.0046], ["Ga", 0.4344, 0.8125, 0.9915], ["Ga", 0.7463, 0.5235, 0.0011], ["O", 0.0967, 0.0578, 0.6189], ["Si", 0.6996, 0.0739, 0.7749], ["N", 0.2555, 0.2862, 0.4514], ["N", 0.2701, 0.4837, 0.7521], ["O", 0.9354, 0.3988, 0.8109], ["Ba", 0.9653, 0.5986, 0.6474], ["O", 0.7268, 0.9789, 0.9549], ["O", 0.3657, 0.1129, 0.7015], ["O", 0.6677, 0.6545, 0.7312], ["O", 0.1184, 0.3892, 0.8504], ["Si", 0.9871, 0.7806, 0.7214], ["O", 0.047, 0.581, 0.908], ["O", 0.0691, 0.5522, 0.4357], ["Si", 0.8188, 0.3063, 0.9631], ["Ba", 0.1437, 0.8384, 0.5646], ["O", 0.1519, 0.2385, 0.5809], ["O", 0.8748, 0.7005, 0.7261], ["O", 0.3862, 0.3643, 0.5037], ["O", 0.4638, 0.3742, 0.7726], ["Si", 0.218, 0.4061, 0.7193], ["O", 0.4717, 0.8136, 0.8279], ["Ba", 0.999, 0.7426, 0.4525], ["O", 0.49, 0.2819, 0.9535], ["O", 0.3139, 0.7414, 0.59], ["Ba", 0.5941, 0.1222, 0.6246], ["Ba", 0.4371, 0.995, 0.529], ["O", 0.3422, 0.8419, 0.7712], ["O", 0.7917, 0.8925, 0.5363], ["O", 0.4875, 0.7466, 0.7057], ["Si", 0.8266, 0.4828, 0.8206], ["Ba", 0.8688, 0.6484, 0.8901], ["Si", 0.3998, 0.2305, 0.6856], ["O", 0.5057, 0.9566, 0.6519], ["Ba", 0.2753, 0.5054, 0.4583], ["Si", 0.6637, 0.8816, 0.5496], ["O", 0.0364, 0.736, 0.9566], ["Si", 0.809, 0.3375, 0.8813], ["O", 0.3494, 0.2334, 0.6446], ["O", 0.4888, 0.5116, 0.4488], ["O", 0.7063, 0.2395, 0.9725], ["N", 0.3528, 0.9172, 0.9675], ["Si", 0.257, 0.6325, 0.6082], ["O", 0.6484, 0.7716, 0.5738], ["Si", 0.7747, 0.6277, 0.7035], ["Si", 0.3998, 0.4343, 0.7412], ["Ba", 0.9555, 0.1101, 0.7557], ["Ba", 0.5242, 0.7489, 0.4574], ["N", 0.4794, 0.5279, 0.7196], ["Ba", 0.789, 0.6619, 0.5417], ["O", 0.0664, 0.0565, 0.5496], ["O", 0.0407, 0.207, 0.8195], ["Si", 0.1235, 0.1051, 0.8343], ["Ba", 0.3971, 0.0174, 0.8121], ["O", 0.5302, 0.2581, 0.6828], ["Ba", 0.9259, 0.9936, 0.6594], ["O", 0.3983, 0.8691, 0.4161], ["O", 0.5927, 0.8514, 0.5132], ["O", 0.7444, 0.4152, 0.6025], ["O", 0.8788, 0.8769, 0.9825], ["N", 0.105, 0.4245, 0.6981], ["O", 0.3356, 0.1575, 0.5057], ["O", 0.1248, 0.1137, 0.4175], ["O", 0.9341, 0.2379, 0.96], ["Ba", 0.5139, 0.0496, 0.9411], ["O", 0.5774, 0.0894, 0.7914], ["O", 0.2395, 0.1651, 0.8462], ["O", 0.5688, 0.5476, 0.6076], ["Si", 0.358, 0.2578, 0.4788], ["O", 0.6784, 0.1997, 0.4369], ["Si", 0.5313, 0.6505, 0.7311], ["Ba", 0.5942, 0.3828, 0.4926], ["Si", 0.8099, 0.879, 0.9447], ["O", 0.2616, 0.889, 0.5035], ["N", 0.3405, 0.3422, 0.7084], ["Ba", 0.7753, 0.8184, 0.7749], ["Ba", 0.8478, 0.1205, 0.5634], ["N", 0.8146, 0.498, 0.7011], ["O", 0.4988, 0.6855, 0.7728], ["O", 0.7436, 0.7636, 0.9401], ["Ba", 0.5755, 0.4313, 0.9118], ["O", 0.9063, 0.5365, 0.575], ["Ba", 0.5029, 0.9611, 0.7195], ["Ba", 0.5831, 0.7619, 0.6406], ["O", 0.6096, 0.6504, 0.9008], ["O", 0.7319, 0.4537, 0.7925], ["O", 0.0651, 0.0458, 0.8669], ["Si", 0.3179, 0.1537, 0.882], ["Ba", 0.4309, 0.4577, 0.6487], ["Ba", 0.8287, 0.2965, 0.6659], ["O", 0.1319, 0.718, 0.507], ["Si", 0.013, 0.3271, 0.838], ["Si", 0.8693, 0.412, 0.5861], ["O", 0.0808, 0.7122, 0.7429], ["O", 0.6254, 0.6382, 0.4076], ["O", 0.2924, 0.6247, 0.649], ["Ba", 0.1427, 0.8153, 0.7976], ["O", 0.8603, 0.6112, 0.8173], ["Ba", 0.1492, 0.0714, 0.4857], ["Si", 0.1445, 0.1042, 0.5811], ["O", 0.5509, 0.0243, 0.4403], ["Ba", 0.3103, 0.002, 0.6452], ["O", 0.1944, 0.7437, 0.9112], ["O", 0.5017, 0.4517, 0.8516], ["Ba", 0.1037, 0.4529, 0.5645], ["Si", 0.2436, 0.7657, 0.4888], ["Ba", 0.3575, 0.2738, 0.5692], ["Ba", 0.1146, 0.2571, 0.6532], ["Ba", 0.272, 0.675, 0.7128], ["Si", 0.3553, 0.2709, 0.9463], ["Ba", 0.1016, 0.9378, 0.9283], ["O", 0.7468, 0.1908, 0.7608], ["O", 0.2706, 0.0542, 0.5775], ["O", 0.1254, 0.6398, 0.6006], ["O", 0.6949, 0.9813, 0.7435], ["O", 0.882, 0.3281, 0.5541], ["Ba", 0.8513, 0.0665, 0.8671], ["Si", 0.6309, 0.6889, 0.941], ["Ba", 0.461, 0.6449, 0.5537], ["O", 0.4739, 0.2282, 0.4562], ["Si", 0.6251, 0.451, 0.5849], ["O", 0.5496, 0.3425, 0.5832], ["Ba", 0.3866, 0.8012, 0.8979], ["O", 0.5258, 0.7604, 0.9532], ["Si", 0.1208, 0.6577, 0.9336], ["O", 0.1466, 0.0272, 0.8012], ["O", 0.3502, 0.6885, 0.4947], ["O", 0.7778, 0.7703, 0.4464], ["Ba", 0.3084, 0.4581, 0.8255], ["O", 0.2155, 0.7615, 0.4458], ["O", 0.6189, 0.9915, 0.5681], ["O", 0.7283, 0.2382, 0.8717], ["O", 0.8012, 0.3591, 0.9234], ["N", 0.3853, 0.0386, 0.8827], ["O", 0.7614, 0.6948, 0.6673], ["O", 0.6615, 0.5801, 0.9639], ["O", 0.0164, 0.7941, 0.6805], ["O", 0.1883, 0.5701, 0.9576], ["O", 0.3126, 0.6733, 0.8133], ["Si", 0.5758, 0.142, 0.4586], ["N", 0.3238, 0.2729, 0.9024], ["Ba", 0.6031, 0.2936, 0.819], ["O", 0.3294, 0.149, 0.9596], ["O", 0.9588, 0.8911, 0.7433], ["O", 0.6453, 0.5036, 0.5451], ["Ba", 0.7667, 0.9617, 0.4718], ["O", 0.8381, 0.4142, 0.9863], ["O", 0.7888, 0.0221, 0.8036], ["Ba", 0.9788, 0.5129, 0.749], ["O", 0.936, 0.2941, 0.8724], ["O", 0.9673, 0.1601, 0.6915], ["Ba", 0.1086, 0.3824, 0.9206], ["O", 0.7978, 0.1243, 0.6255], ["O", 0.3009, 0.5205, 0.5873], ["O", 0.8827, 0.8968, 0.9104], ["Si", 0.4039, 0.7535, 0.7968], ["Ba", 0.6574, 0.3799, 0.7336], ["O", 0.1244, 0.0869, 0.978], ["O", 0.2957, 0.3758, 0.9639], ["O", 0.954, 0.3839, 0.6187], ["N", 0.7828, 0.4574, 0.862], ["O", 0.9729, 0.9597, 0.4479], ["Ba", 0.6014, 0.6074, 0.8329], ["O", 0.6163, 0.1269, 0.4979]]}, "structure_after_r2scan": {"lattice_angstrom": [[12.272, 0.0, 0.0], [0.0, 12.272, 0.0], [0.0, 0.0, 38.086]], "sites_fractional": [["Ga", 0.0188, 0.0165, 0.4071], ["Ga", 0.2209, 0.225, 0.4095], ["Ga", 0.0226, 0.5043, 0.3952], ["Ga", 0.2789, 0.7884, 0.4026], ["Ga", 0.4808, 0.9782, 0.4009], ["Ga", 0.7249, 0.2294, 0.3922], ["Ga", 0.5284, 0.5294, 0.4046], ["Ga", 0.7426, 0.7278, 0.4041], ["Sb", 0.1326, 0.3608, 0.3613], ["Sb", 0.3699, 0.1271, 0.3662], ["Sb", 0.1256, 0.8806, 0.3635], ["Sb", 0.3733, 0.6265, 0.3647], ["Sb", 0.6173, 0.3823, 0.3617], ["Sb", 0.8792, 0.1181, 0.363], ["Sb", 0.6322, 0.8737, 0.3636], ["Sb", 0.8789, 0.6243, 0.3617], ["Ga", 0.9975, 0.2488, 0.3214], ["Ga", 0.2532, 0.0039, 0.3227], ["Ga", 0.0044, 0.7528, 0.3222], ["Ga", 0.2514, 0.5007, 0.3227], ["Ga", 0.494, 0.2451, 0.3229], ["Ga", 0.7486, 0.9981, 0.3218], ["Ga", 0.5011, 0.7506, 0.3234], ["Ga", 0.7511, 0.4997, 0.3215], ["Sb", 0.125, 0.125, 0.2819], ["Sb", 0.375, 0.375, 0.2819], ["Sb", 0.125, 0.625, 0.2819], ["Sb", 0.375, 0.875, 0.2819], ["Sb", 0.625, 0.125, 0.2819], ["Sb", 0.875, 0.375, 0.2819], ["Sb", 0.625, 0.625, 0.2819], ["Sb", 0.875, 0.875, 0.2819], ["Ga", 0.0, 0.0, 0.2417], ["Ga", 0.25, 0.25, 0.2417], ["Ga", 0.0, 0.5, 0.2417], ["Ga", 0.25, 0.75, 0.2417], ["Ga", 0.5, 0.0, 0.2417], ["Ga", 0.75, 0.25, 0.2417], ["Ga", 0.5, 0.5, 0.2417], ["Ga", 0.75, 0.75, 0.2417], ["Sb", 0.125, 0.375, 0.2014], ["Sb", 0.375, 0.125, 0.2014], ["Sb", 0.125, 0.875, 0.2014], ["Sb", 0.375, 0.625, 0.2014], ["Sb", 0.625, 0.375, 0.2014], ["Sb", 0.875, 0.125, 0.2014], ["Sb", 0.625, 0.875, 0.2014], ["Sb", 0.875, 0.625, 0.2014], ["Ga", 0.0, 0.25, 0.1611], ["Ga", 0.25, 0.0, 0.1611], ["Ga", 0.0, 0.75, 0.1611], ["Ga", 0.25, 0.5, 0.1611], ["Ga", 0.5, 0.25, 0.1611], ["Ga", 0.75, 0.0, 0.1611], ["Ga", 0.5, 0.75, 0.1611], ["Ga", 0.75, 0.5, 0.1611], ["Sb", 0.125, 0.125, 0.1208], ["Sb", 0.375, 0.375, 0.1208], ["Sb", 0.125, 0.625, 0.1208], ["Sb", 0.375, 0.875, 0.1208], ["Sb", 0.625, 0.125, 0.1208], ["Sb", 0.875, 0.375, 0.1208], ["Sb", 0.625, 0.625, 0.1208], ["Sb", 0.875, 0.875, 0.1208], ["Ga", 0.0041, 0.994, 0.0814], ["Ga", 0.2548, 0.2525, 0.078], ["Ga", 0.0015, 0.496, 0.0782], ["Ga", 0.2433, 0.751, 0.0782], ["Ga", 0.5011, 0.0012, 0.081], ["Ga", 0.7479, 0.2546, 0.0808], ["Ga", 0.4847, 0.5151, 0.0805], ["Ga", 0.7459, 0.7528, 0.0802], ["Sb", 0.1186, 0.3626, 0.035], ["Sb", 0.4008, 0.1384, 0.0396], ["Sb", 0.1381, 0.8933, 0.0385], ["Sb", 0.3688, 0.6341, 0.0336], ["Sb", 0.6285, 0.4015, 0.0454], ["Sb", 0.8766, 0.1206, 0.043], ["Sb", 0.6101, 0.8693, 0.0387], ["Sb", 0.8793, 0.637, 0.04], ["Ga", 0.0262, 0.1871, 0.9979], ["Ga", 0.2746, 0.0371, 0.9926], ["Ga", 0.991, 0.7797, 0.0029], ["Ga", 0.2495, 0.4897, 0.9957], ["Ga", 0.5676, 0.2647, 0.9987], ["Ga", 0.7649, 0.9804, 0.0059], ["Ga", 0.4373, 0.8133, 0.9933], ["Ga", 0.7454, 0.5212, 0.0023], ["O", 0.1037, 0.0506, 0.6186], ["Si", 0.7002, 0.0694, 0.7766], ["N", 0.2542, 0.2887, 0.4513], ["N", 0.2644, 0.4776, 0.7511], ["O", 0.9294, 0.3988, 0.8144], ["Ba", 0.9675, 0.591, 0.6484], ["O", 0.7257, 0.9778, 0.9564], ["O", 0.3576, 0.1058, 0.6999], ["O", 0.6654, 0.6465, 0.7316], ["O", 0.1147, 0.3896, 0.8528], ["Si", 0.9865, 0.7695, 0.724], ["O", 0.0469, 0.5813, 0.9102], ["O", 0.0651, 0.5474, 0.4367], ["Si", 0.8146, 0.3005, 0.9652], ["Ba", 0.1454, 0.8331, 0.5641], ["O", 0.1503, 0.2331, 0.5806], ["O", 0.8734, 0.691, 0.7283], ["O", 0.3877, 0.3625, 0.5035], ["O", 0.455, 0.3678, 0.7732], ["Si", 0.2135, 0.4013, 0.7181], ["O", 0.4655, 0.8067, 0.8287], ["Ba", 0.0009, 0.743, 0.4504], ["O", 0.4911, 0.2807, 0.9559], ["O", 0.3129, 0.7358, 0.5936], ["Ba", 0.5988, 0.1189, 0.6245], ["Ba", 0.4404, 0.9938, 0.5253], ["O", 0.3416, 0.8429, 0.7714], ["O", 0.7914, 0.9, 0.5378], ["O", 0.4856, 0.7401, 0.7055], ["Si", 0.8177, 0.4791, 0.8236], ["Ba", 0.863, 0.6397, 0.8937], ["Si", 0.3953, 0.2235, 0.6848], ["O", 0.5123, 0.9527, 0.653], ["Ba", 0.2748, 0.5063, 0.4574], ["Si", 0.6648, 0.8806, 0.5509], ["O", 0.036, 0.7362, 0.9587], ["Si", 0.8028, 0.3295, 0.8832], ["O", 0.349, 0.2291, 0.6435], ["O", 0.4879, 0.513, 0.4499], ["O", 0.7062, 0.2316, 0.9778], ["N", 0.3555, 0.9191, 0.9703], ["Si", 0.2535, 0.6245, 0.6093], ["O", 0.6586, 0.7716, 0.5759], ["Si", 0.7749, 0.6178, 0.7051], ["Si", 0.3946, 0.4275, 0.7409], ["Ba", 0.9582, 0.0985, 0.7569], ["Ba", 0.522, 0.7461, 0.4587], ["N", 0.4762, 0.5212, 0.7205], ["Ba", 0.7862, 0.6594, 0.5396], ["O", 0.0659, 0.05, 0.5499], ["O", 0.0388, 0.2075, 0.8221], ["Si", 0.1236, 0.1065, 0.8363], ["Ba", 0.3985, 0.0137, 0.8129], ["O", 0.5259, 0.2494, 0.6844], ["Ba", 0.935, 0.9846, 0.6584], ["O", 0.3968, 0.8663, 0.4177], ["O", 0.5948, 0.8424, 0.5151], ["O", 0.7428, 0.4103, 0.6028], ["O", 0.8799, 0.8796, 0.9842], ["N", 0.0958, 0.4113, 0.6989], ["O", 0.3358, 0.157, 0.5046], ["O", 0.1222, 0.1162, 0.4188], ["O", 0.9308, 0.2346, 0.9618], ["Ba", 0.5146, 0.051, 0.9429], ["O", 0.5804, 0.0875, 0.7948], ["O", 0.2414, 0.1655, 0.8474], ["O", 0.5717, 0.5493, 0.6095], ["Si", 0.3577, 0.2581, 0.4779], ["O", 0.6769, 0.1853, 0.4346], ["Si", 0.529, 0.644, 0.731], ["Ba", 0.592, 0.383, 0.492], ["Si", 0.8096, 0.8784, 0.9465], ["O", 0.26, 0.8847, 0.5037], ["N", 0.3351, 0.3355, 0.7077], ["Ba", 0.771, 0.8127, 0.7751], ["Ba", 0.8552, 0.1188, 0.5637], ["N", 0.8136, 0.4876, 0.7041], ["O", 0.4957, 0.6827, 0.7726], ["O", 0.7445, 0.7618, 0.9441], ["Ba", 0.5703, 0.4343, 0.913], ["O", 0.9019, 0.5367, 0.5759], ["Ba", 0.4999, 0.9584, 0.7189], ["Ba", 0.5908, 0.755, 0.6414], ["O", 0.6109, 0.6522, 0.9026], ["O", 0.7253, 0.4499, 0.7948], ["O", 0.0689, 0.049, 0.8699], ["Si", 0.3208, 0.1532, 0.8829], ["Ba", 0.4315, 0.4501, 0.6479], ["Ba", 0.837, 0.2887, 0.6678], ["O", 0.1303, 0.7141, 0.507], ["Si", 0.0089, 0.3268, 0.8407], ["Si", 0.8681, 0.4111, 0.5868], ["O", 0.0794, 0.699, 0.745], ["O", 0.6309, 0.6343, 0.4121], ["O", 0.282, 0.6089, 0.6506], ["Ba", 0.1397, 0.8146, 0.797], ["O", 0.8469, 0.6092, 0.8222], ["Ba", 0.1494, 0.0689, 0.4857], ["Si", 0.1468, 0.0989, 0.5803], ["O", 0.5413, 0.0188, 0.4445], ["Ba", 0.3172, 0.9938, 0.6414], ["O", 0.1955, 0.7447, 0.9139], ["O", 0.4945, 0.4555, 0.8531], ["Ba", 0.0991, 0.4516, 0.5628], ["Si", 0.2429, 0.7609, 0.4893], ["Ba", 0.3569, 0.2726, 0.5677], ["Ba", 0.1204, 0.2493, 0.6525], ["Ba", 0.2712, 0.6711, 0.7134], ["Si", 0.3563, 0.2703, 0.9482], ["Ba", 0.0973, 0.9378, 0.9304], ["O", 0.7492, 0.1855, 0.7626], ["O", 0.2727, 0.051, 0.5756], ["O", 0.1227, 0.6343, 0.6007], ["O", 0.6898, 0.9773, 0.7453], ["O", 0.8862, 0.3282, 0.5548], ["Ba", 0.8531, 0.0622, 0.8667], ["Si", 0.6306, 0.6891, 0.9429], ["Ba", 0.4606, 0.6463, 0.5552], ["O", 0.4735, 0.2293, 0.4549], ["Si", 0.6237, 0.4511, 0.5861], ["O", 0.5443, 0.3453, 0.5868], ["Ba", 0.3864, 0.8036, 0.8997], ["O", 0.5256, 0.7611, 0.9548], ["Si", 0.1206, 0.6584, 0.9356], ["O", 0.1429, 0.0273, 0.8033], ["O", 0.3491, 0.685, 0.4971], ["O", 0.7825, 0.7686, 0.4483], ["Ba", 0.3041, 0.4556, 0.824], ["O", 0.2194, 0.752, 0.4461], ["O", 0.6112, 0.9879, 0.5687], ["O", 0.7267, 0.2282, 0.8719], ["O", 0.7882, 0.3467, 0.9254], ["N", 0.3876, 0.0374, 0.8841], ["O", 0.7659, 0.6848, 0.6688], ["O", 0.6584, 0.5788, 0.9656], ["O", 0.0175, 0.787, 0.6834], ["O", 0.1882, 0.5708, 0.9598], ["O", 0.3064, 0.6701, 0.8111], ["Si", 0.5734, 0.1409, 0.4585], ["N", 0.3258, 0.2709, 0.9043], ["Ba", 0.597, 0.2918, 0.8208], ["O", 0.3277, 0.1503, 0.9623], ["O", 0.961, 0.8783, 0.7474], ["O", 0.6412, 0.5023, 0.5462], ["Ba", 0.7677, 0.9611, 0.4717], ["O", 0.8353, 0.4112, 0.987], ["O", 0.7907, 0.0136, 0.8042], ["Ba", 0.9763, 0.5015, 0.7504], ["O", 0.933, 0.2932, 0.8753], ["O", 0.9726, 0.1474, 0.6924], ["Ba", 0.1104, 0.383, 0.9218], ["O", 0.8034, 0.1174, 0.6264], ["O", 0.2992, 0.5151, 0.5876], ["O", 0.8809, 0.894, 0.9117], ["Si", 0.3999, 0.7505, 0.7962], ["Ba", 0.654, 0.372, 0.7346], ["O", 0.1227, 0.0859, 0.9805], ["O", 0.2982, 0.3768, 0.9655], ["O", 0.9524, 0.383, 0.6195], ["N", 0.7738, 0.4502, 0.8649], ["O", 0.9732, 0.9615, 0.4489], ["Ba", 0.5972, 0.6092, 0.8335], ["O", 0.6154, 0.1351, 0.4981]]}, "definitions": "The barrier for holes is the channel's valence edge less the insulator's, and that for electrons is the insulator's conduction edge less the channel's. By our own rule, the glass's valence edge passes over one filled level for every 20 anions, which in oxides usually puts it 0.2 to 0.7 eV under the highest, and with nitrogen can put it further. Its conduction edge passes over up to as many empty levels that are spread over fewer than ten atoms.", "run_times": ["r²SCAN and HSE06 on the channel's crystal in our DFT code (8 atoms): 64 s on 16 vCPUs (AMD EPYC).", "melt, quench and vibrations of the glass with PET-MAD, 6 runs (105 atoms): 956 to 3,351 s each on 4 vCPUs (AMD EPYC, Intel Xeon).", "r²SCAN relaxation of the glass in our DFT code, 6 runs (105 atoms): 312 to 780 s each on 16 vCPUs (Intel Xeon).", "levels of the glass in our DFT code, once with HSE06 and twice with dielectric-dependent PBE0, 6 runs (105 atoms): 253 to 724 s each on 16 vCPUs (AMD EPYC, Intel Xeon).", "melt and quench of the insulator on the channel with PET-MAD, 10 runs (251 atoms): 572 to 1,779 s each on 16 vCPUs (AMD EPYC, Intel Xeon).", "r²SCAN relaxation of the stack in our DFT code, 10 runs (251 atoms): 363 to 861 s each on 16 vCPUs (AMD EPYC, Intel Xeon)."]}